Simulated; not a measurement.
{"formula": "Y2Te3", "space_group": "R-3", "property": "band gap under pressure", "method": {"name": "r²SCAN+rVV10, from cells of slightly less and more volume with the shape and atoms relaxed, at 0 K", "program": "dft", "known_error": "In our tests of r²SCAN on nine mostly stiff crystals without moments, the gap's dE/d ln V was on average 1.0 eV from the measured one and its dE/dP 7 meV per GPa, though a soft crystal's error per GPa can be many times that."}, "notes": ["The slopes leave out spin–orbit coupling, which can change them.", "The remaining notes are on the crystal's structure and ground state.", "The gap in r²SCAN+rVV10 is typically 20 to 30% too narrow, by our tests.", "With spin–orbit coupling a gap in r²SCAN+rVV10 is usually too narrow, so it needn't be nearer the real one than the gap without."], "caution": "The crystal's structure or ground state is in some doubt; see the notes after the results.", "structure": {"cell": {"a": 7.543, "c": 21.632}, "sites": [["Y", "3a", 0, 0, 0], ["Y", "3b", 0, 0, 0.5], ["Y", "6c", 0, 0, 0.1758], ["Te", "18f", 0.0048, 0.3471, 0.7513]], "relaxed_in": "r²SCAN+rVV10", "starting_structure": "a calculated one from the Open Quantum Materials Database"}, "values": {"gap_slope_with_pressure_meV_per_GPa": -102, "gap_slope_with_log_volume_eV": 3.57, "least_direct_gap_slope_with_log_volume_eV": 3.63, "hydrostatic_bulk_modulus_GPa": 35.1}, "ground_state": {"method": "r²SCAN+rVV10", "program": "dft", "energy_above_hull_meV_per_atom": 24, "band_gap_eV": 1.25, "band_gap_with_spin_orbit_eV": 0.96, "magnetic_order": "none"}, "notes_on_the_results": {"notes": ["With 2% less and more volume (steps of 0.02 in ln V), and the shape and atoms relaxed, the pressure changes by +0.73 and −0.68 GPa, which is a bulk modulus of 35.1 GPa. Each 1% of volume changes a by 0.34% and c by 0.32%.", "The r²SCAN+rVV10 gap changes by −74 meV when squeezed and by +68 meV when stretched, so dE/d ln V is 3.57 eV and dE/dP is −101.6 meV per GPa.", "The least direct gap changes by −76 meV when squeezed and by +70 meV when stretched, so its dE/d ln V is 3.63 eV and its dE/dP is −103.3 meV per GPa.", "The remaining notes are on the crystal's structure and ground state.", "The crystal lies 24 meV per atom above another structure of this formula, one from the Materials Project in space group Fddd."]}, "run_times": {"this_property": ["r²SCAN+rVV10 relaxation in a fixed cell, 5 runs (10 atoms, 100 k-points): from 5 s (1 step) to 13 s (2 steps) on 16 vCPUs, summing to 44 s.", "r²SCAN+rVV10 single point with band energies, 3 runs (10 atoms, 3×3×3 k-mesh, bands at 15 k-points): 9 s each on 4 vCPUs (Intel Xeon), summing to 27 s.", "Together these used 14 vCPU-minutes."]}}